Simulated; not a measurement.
{"formula": "CoPd2Te2", "space_group": "Ibam", "property": "electron–phonon coupling and superconductivity", "method": {"name": "An attempt at harmonic phonons and their coupling to the electrons by linear response in r²SCAN, without spin–orbit coupling, and then at the isotropic Eliashberg equations, with an assumed μ* of 0.13, the conventional value (arXiv:cond-mat/9604124), which we take at the phonons' root mean square energy", "program": "dft", "known_error": "In our tests on 39 superconductors it gave 0.3 to 5.5 times the measured transition temperature, and typically 1.3 times, on 20 its λ was typically 1.5 times the value inferred from experiment, and a few metals that hardly superconduct, or don't, got transitions of up to 12 K."}, "notes": ["The remaining notes are on the crystal's structure and ground state.", "r²SCAN puts the magnetic metals Cr, Fe and Co too low in energy beside many of their compounds, so this crystal's energy above the hull may be too high."], "caution": "Some of these results are doubtful; see the notes after them.", "values": {"electron_phonon_coupling_lambda": null, "superconducting_temperature_K": null}, "structure": {"cell": {"a": 6.307, "b": 11.152, "c": 5.219}, "sites": [["Co", "4a", 0, 0, 0.25], ["Pd", "8j", 0.1319, 0.3935, 0], ["Te", "8j", 0.2163, 0.1422, 0]], "relaxed_in": "r²SCAN", "starting_structure": "a calculated one from the Materials Project"}, "ground_state": {"method": "r²SCAN", "program": "dft", "energy_above_hull_meV_per_atom": 72, "magnetic_order": "antiferromagnetic", "kind_of_order_is_decided_in_this_method": false}, "notes_on_the_results": {"notes": ["No value is given. The ground state has moments, which a run in PBEsol didn't keep, and this calculation is of the crystal without them.", "The run's numbers follow all the same. They may be far off.", "The DFT code relaxed the crystal again in r²SCAN, where its volume is 0.2% smaller. Linear response gave its harmonic phonons and their coupling to the electrons, on a mesh that stands for a supercell 11 Å wide. The electrons' smearing of 0.4 eV, with which the phonons were calculated, can hide a weak charge-density wave. For the sums over the Fermi surface, the phonons and their coupling were interpolated onto a much denser mesh.", "Coupling: λ = 0.17, with 0.33 states per eV per atom at r²SCAN's Fermi level. The density of states is averaged over much less than 0.1 eV, and a mean over that range differs from it. The phonons that couple have a logarithmic mean of 12.3 meV and a root mean square of 15.6 meV, so λ⟨ω²⟩ = 41 meV². That product goes inversely as the mass of the atoms that move, so it weighs light atoms most, and compares the strength of scattering only between crystals of like masses. The highest phonon is 37.0 meV.", "Phonons under 11.7 meV give half of λ. By wavevector, the 44% of the zone that couples most strongly gives half. The three lowest of the 30 branches give 19%. By the atoms that move, Co gives 0.02, Pd gives 0.08 and Te gives 0.07.", "Transition: the isotropic Eliashberg equations give none down to 0.1 K with an assumed repulsion of μ* = 0.13, or even 0.10.", "The coupling makes the electrons 1 + λ = 1.17 times as heavy, and with that their heat capacity over the temperature is γ = 4.48 mJ/(mol K²) per formula unit. The bands alone give a plasma energy of E = 3.3 eV and a Fermi speed of v = 0.48 × 10⁶ m/s, in the mean over directions. With no isotropic transition, no gap, penetration depth or coherence length is given.", "With an eighth of the points on the mesh for the Fermi surface, λ comes out within 1%. The full mesh's density of states is within 3% of the converged one. The phonons' own mesh wasn't refined. The phonons were calculated directly at none of the wavevectors that would double the primitive cell, so an instability there could be missed.", "The remaining notes are on the crystal's structure and ground state.", "The magnetic order is undecided, since the lowest states are too close to rank with confidence. DFT often gives a metal weak moments that the real one lacks, so this one's may not be real."]}, "run_times": {"this_property": ["r²SCAN single point, 2 runs (10 atoms): 7 s (48 k-points) and 21 s (576 k-points) on 4 vCPUs (Intel Xeon 6975P-C).", "r²SCAN relaxation (10 atoms, 240 k-points, 4 steps): 34 s on 4 vCPUs (Intel Xeon 6975P-C).", "r²SCAN DFPT electron–phonon coupling with its ground state, Boltzmann resistivity and Eliashberg equations (10 atoms, 243 k-points, 9-point q-mesh, 4,608-point fine k- and q-mesh): 95 min on 60 vCPUs (AMD EPYC).", "Together these used 95 vCPU-hours."]}}